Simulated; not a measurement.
{"film": "amorphous In–Ga–Zn oxide (In:Ga:Zn = 3:1:2)", "defect": "one added H", "method": "Plane-wave PAW DFT in VASP 6.6.1, with the potentials In_d, Ga_d_GW, Zn, O and H, at 450 eV, in a periodic amorphous cell of about 72 metal atoms, made self-consistent at the one k-point (¼, ¼, ¼). Each run begins with a rough one in PBEsol, which in a charged cell gives a BRMIX warning, as it starts from neutral atoms. Every run is a single point at a structure that r²SCAN relaxed in our DFT code, in a cell that a learned potential had quenched. A defect's structure is a minimum from a search about one site. It needn't be the lowest there, nor its charge the stable one. The cell has one defect for about 100 O, and a uniform background cancels any charge. Its O are matched to the perfect film's by the least movement, which also names any vacant site, and a distance from the defect is from the nearest of that site and its H. r²SCAN and LAK are meta-GGAs, and HSE06 is a screened hybrid. A shift is a core electron's binding energy, as XPS sees it, less its element's mean in the perfect cell. An initial-state shift has no hole, and is that of the depth of r²SCAN's 1s level, for the metals too. A shift with the hole comes from the cost in total energy of taking an electron from one atom's O 1s, In 3d, Ga 2p or Zn 2p shell and out of the cell, while the valence electrons relax, without spin, and the atoms and the other core electrons are held. That cost less the 1s level's depth is set against its mean over eight O, or two atoms of that metal, drawn at random from the perfect cell, and the difference is added to the initial-state shift. A defect's cell is aligned with the perfect one on the levels of the half of the atoms that lie furthest from the defect. The atoms described are any hydroxyl's O, the nearest metal to any H on metal and, where electrons are trapped, the nearby metal or pair of metals whose spheres gain most s electrons in r²SCAN. Beside an H, those must also match the metals that hold the electrons in our DFT code. If that leaves no O or no metal, the most changed one is added, which is that within 4 Å whose 1s level the defect moves most, up or down. In, Ga and Zn count as bonded to O within 2.65, 2.35 and 2.5 Å, and to H within 2.45, 2.2 and 2.25, and H to O within 1.3.", "film's_making": "The film is modelled by 7 cubic, periodic and stoichiometric cells of 168 atoms, with no surface and no hydrogen of their own. A learned potential cooled each from a melt, at 10 K/ps from 1,900 to 700 K, at no pressure. 1 more of this film's cells was dropped for beginning to crystallise. r²SCAN relaxed the cells to zero pressure, though a cube keeps a shear stress of about 1 GPa, and aged them: it put a vacancy (neutral, and +2) or a proton at each O, or a hydride beside each metal atom, relaxed, undid that and relaxed again, and kept any form that was over 0.04 eV lower with no O–O or metal–metal bond. A wider search can still find lower ones. A sputtered or ALD film isn't made so, and its structure may differ.", "known_errors": "An initial-state shift can have the wrong sign beside a defect: in our first 450 or so defects, r²SCAN's hole added 0.4 to 1.0 eV at a hydroxyl, and took 0.3 to 1.0 eV from a metal with trapped electrons, 0.2 ± 0.1 from a hydride's metal and 0.1 ± 0.2 from an O beside a vacancy. Beside a charged defect that was alone, with no free carriers, the shifts would be roughly 0.2 eV higher for each positive charge and lower for each negative one, which can be 100% of them, and that isn't added. The few drawn atoms leave the zero of the shifts with a hole unsure by about 0.04 eV, or 8% of a shift of 0.5 eV. In five defects' cells, a cutoff of 600 eV or four k-points moved r²SCAN's shifts by at most 0.01 eV, or 2% of their mean size. Between gases, such shifts were within about 5% of those of PySCF with all electrons, though each metal had only two or three gases. No larger cell was tried, and no second code has repeated a film.", "lab_check": "Against hydroxyls' measured O 1s shifts in eight crystalline hydroxides and oxyhydroxides, r²SCAN's were 14% (0.16 eV) off on average, mostly too small, which passes our bar of 25%. LAK's and HSE06's were 12% off. In amorphous InGaZnO₄, ZnGa₂O₄ and ZnAl₂O₄, seven separations of O 1s from a metal's line, less the same in that metal's own oxide, were 92% (0.23 eV) off in r²SCAN, which misses that bar, though the sources themselves scatter by 0.1 to 0.3 eV. The shifts of metal–metal bonds in GaSe and InSe had the right sign and were 33% too small, but are too few for a test. No shift at a vacancy or a hydride was checked.", "series": "XPS shifts: added H atoms in amorphous In–Ga–Zn oxide (In:Ga:Zn = 3:1:2)", "cell": {"name": "cell 3, site 135", "atoms_with_no_defect": "In36 Ga12 Zn24 O96", "side_Å": 13.04, "film's_density_g/cm³": 6.19}, "charge": "−1", "hydrogen_is": "H on metal", "atoms_within_4_Å_of_the_defect_or_described_below,_by_their_numbers_in_this_cell,_xyz_in_Å": "H 168: 0.00 0.00 0.00; In 27: 1.41 0.82 0.61; O 140: 0.10 2.14 1.93; O 166: 0.77 2.73 -0.84; O 135: -2.32 -0.83 1.79; O 114: 3.04 -0.40 -0.27; In 14: -1.43 0.86 2.60; O 123: 0.17 -2.43 1.90; O 165: 2.10 -0.40 2.36; O 124: -2.53 1.75 0.94; In 30: -0.98 3.11 0.26; O 139: -2.90 0.75 -1.94; Ga 45: -1.68 -2.50 1.99; O 77: 2.05 0.34 -2.95; Zn 64: 1.46 2.16 -2.56; In 12: -3.68 0.11 0.29; Ga 36: 1.03 -1.53 3.27; O 150: 3.06 1.96 1.31", "about_this_form": ["This form came from a search for H on metal, which usually isn't the lowest at this charge: in r²SCAN a hydroxyl beside a metal–metal bond is often lower."], "atoms": [{"line": "O 1s of atom 165", "is": "the most changed O within 4 Å", "neighbours_(and_how_many_O_each_metal_has)": "Ga at 1.81 Å (4 O), In at 2.08 Å (6 O), In at 2.24 Å (5 O)", "from_the_defect_Å": 3.18, "in_the_perfect_film": "Ga at 1.82 Å (4 O), In at 2.11 Å (6 O), In at 2.15 Å (5 O)", "moved_from_there_Å": 0.07, "initial-state_shift_in_r²SCAN_eV": -0.32, "of_which_the_change_from_the_perfect_film_eV": -0.34, "shift_with_the_hole_eV": {"r²SCAN": -0.24, "LAK": -0.22, "HSE06": -0.26}}, {"line": "In 3d of atom 27", "is": "the nearest metal to an H on metal", "neighbours": "O at 2.13, 2.22, 2.24, 2.27 and 2.48 Å; H at 1.74 Å; nearest metal Zn at 3.16 Å", "from_the_defect_Å": 1.74, "in_the_perfect_film": "O at 2.09, 2.09, 2.15, 2.15 and 2.19 Å; nearest metal Zn at 3.11 Å", "moved_from_there_Å": 0.14, "initial-state_shift_in_r²SCAN_eV": -0.09, "of_which_the_change_from_the_perfect_film_eV": -0.35, "shift_with_the_hole_eV": {"r²SCAN": -0.21, "LAK": -0.21, "HSE06": -0.24}}], "other_atoms_within_4_Å": {"columns": "the atom (and its neighbours), its distance from the defect in Å, its initial-state shift in r²SCAN, and the change in that from the perfect film, in eV", "rows": ["O 140 (In3Zn) 2.88 0.08 -0.30", "O 166 (In3Zn, was In2Zn) 2.96 -0.29 -0.28", "O 135 (In2Ga) 3.05 -0.12 -0.05", "O 114 (InGaZn2) 3.08 -0.01 -0.28", "In 14 (5 O) 3.09 0.32 -0.04", "O 123 (InGa2) 3.09 0.34 -0.11", "O 124 (In3Zn) 3.22 -0.48 0.03", "In 30 (6 O) 3.27 0.07 -0.09", "O 139 (In2Ga) 3.57 -0.16 -0.01", "Ga 45 (4 O) 3.61 0.07 -0.01", "O 77 (InGaZn) 3.61 -0.05 0.11", "Zn 64 (4 O) 3.66 -0.06 0.02", "In 12 (6 O) 3.69 -0.36 0.06", "Ga 36 (4 O) 3.75 0.04 -0.14", "O 150 (In3Zn) 3.86 -0.21 -0.08"]}, "initial-state_shifts_in_r²SCAN_of_the_cell's_96_O": {"mean_change_from_the_perfect_film_of_the_10_within_4_Å_eV": -0.13, "greatest_eV": {"here": 0.93, "at_the_same_sites_in_the_perfect_film": 0.96}, "number_over_+0.8_eV": {"here": 1, "at_the_same_sites_in_the_perfect_film": 2}}, "rough_addition_to_the_shifts_beside_the_defect_if_it_were_alone,_with_no_background_or_free_carriers,_as_a_point_charge_in_the_film's_calculated_static_permittivity_eV": -0.18, "mean_seconds_for_one_hole_on_16_vCPUs,_with_the_last_two_starting_from_r²SCAN's_orbitals": {"the start in PBEsol": 186, "r²SCAN": 285, "LAK": 446, "HSE06": 1821}, "run_times": ["r²SCAN ground state, with core levels and field gradients, in VASP, 2 runs (168 to 169 atoms): 530 to 687 s each on 16 vCPUs (AMD EPYC, Intel Xeon).", "single points with a core hole in r²SCAN, then LAK, then HSE06, in VASP, 2 runs (169 atoms): 2,516 to 2,962 s each on 16 vCPUs (Intel Xeon).", "LAK ground state, with core levels and field gradients, in VASP (169 atoms): 908 s on 16 vCPUs (AMD EPYC).", "HSE06 ground state, with core levels and field gradients, in VASP (169 atoms): 3,076 s on 16 vCPUs (AMD EPYC)."]}